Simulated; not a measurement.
{"formula": "SrCa(O2)2", "space_group": "C2", "property": "lattice thermal conductivity", "of": {"temperature_K": 600}, "method": {"name": "the phonons' Boltzmann equation with three-phonon, four-phonon and isotope scattering, and wave-like tunnelling between branches, on forces from r²SCAN", "program": "The DFT code, phono3py 4.13 and FourPhonon 1.3, with our own scripts for the force constants", "known_error": "In our tests near 300 K, some in PBEsol, crystals that were too anharmonic for this method or had imaginary modes came out at 0.3 to 4 times the measured value."}, "notes": ["Sr and Ca are ordered here on sites with like surroundings, over which a real sample may mix them at random. The conductivity is the ordered model's. Scattering by disorder is left out, so the disordered alloy's may be several times lower, above all where it mixes unlike masses.", "An element's sites are numbered in the order in which the structure lists them.", "Wavevectors q are in the reciprocal axes of the conventional cell.", "The remaining notes are on the crystal's structure and ground state.", "The gap in r²SCAN is typically 20 to 30% too narrow, by our tests."], "caution": "Some of these results are doubtful; see the notes after them.", "values": {"conductivity_W_per_m_K": null}, "structure": {"cell": {"a": 7.008, "b": 3.729, "c": 7.229, "beta": 118.41}, "sites": [["Sr", "2a", 0, 0, 0], ["Ca", "2b", 0, 0.2978, 0.5], ["O", "4c", 0.2298, -0.0021, 0.8198], ["O", "4c", 0.2502, 0.7995, 0.6507]], "relaxed_in": "r²SCAN", "starting_structure": "a calculated one from the Open Quantum Materials Database"}, "ground_state": {"method": "r²SCAN", "program": "dft", "energy_above_hull_meV_per_atom": 18, "magnetic_order": "none"}, "notes_on_the_results": {"notes": ["The conductivity isn't settled, since in displacements as large as thermal motion's at 600 K the cubic forces are 33.7% of the harmonic ones, and we trust force constants of the lattice at rest only up to 30%. Its phonons' widths are on average 5.9% of their frequencies. The fitted force constants give no imaginary phonon.", "The solution itself came to 2.60 W/(m K), as a mean over directions. That and the figures below may be far off, and count as no values. In our tests, crystals that were too anharmonic mostly came out at 0.4 to 0.9 times their measured conductivities, but CuI at 4 times. The force constants were fitted to the forces in 244 randomly displaced supercells, with Born charges found by perturbation theory with r²SCAN.", "By direction, the solution came to 2.74 W/(m K) along a, 2.56 along b and 2.40 along c, and its principal values are 2.39, 2.56 and 2.84. The lowest lies 1° from c.", "The heat capacity is 2.81 MJ/(m³ K). In displacements as large as classical thermal motion's, the cubic forces are 34% of the harmonic ones. The strongest bonds set that figure, which says little of a loosely held atom. Over all the modes, most of which carry little heat, the phonons' widths are on average 5.9% of their frequencies, and would be 2.8% without four-phonon scattering. Four-phonon collisions make 22% of the scattering of those that carry the heat.", "Half of the heat is carried by phonons below 76 cm⁻¹, and nine tenths below 189, in a spectrum that reaches 885 and whose widest gap runs from 457 to 860. Half is carried by free paths of over 8.2 nm, in modes that hold 1.3% of the heat capacity. Half is carried by phonons that are faster than 3.0 km/s, and half by those that live longer than 2.5 ps. These medians follow whichever modes still carry the heat, so more scattering can raise them.", "By frequency, in steps of 50 cm⁻¹ from zero, the shares of the heat are 31, 35, 17, 9, 3 and 2%, with 4% above 300. By branch, counted from the lowest at each wavevector, the first 6 carry 22, 30, 29, 5, 5 and 2%, and the other 12 together 7%.", "These are the 8 modes with the largest shares of the heat on this mesh of 1,890 wavevectors, each with its number of equivalent wavevectors, its frequency, speed and lifetime, and their joint share: branch 3 at q = (1/9, 0, 0), ×2, 39 cm⁻¹, 6.4 km/s, 18 ps, 3.0%; branch 3 at q = (0, 0, 1/7), ×2, 44 cm⁻¹, 5.8 km/s, 13 ps, 2.0%; branch 2 at q = (1/9, 1/15, 0), ×4, 30 cm⁻¹, 3.5 km/s, 22 ps, 2.0%; branch 3 at q = (0, 1/15, 0), ×2, 33 cm⁻¹, 5.5 km/s, 15 ps, 1.9%; branch 2 at q = (0, 1/15, 1/7), ×4, 32 cm⁻¹, 3.4 km/s, 18 ps, 1.6%; branch 1 at q = (1/9, 0, −1/7), ×2, 20 cm⁻¹, 3.1 km/s, 34 ps, 1.5%; branch 3 at q = (1/9, 1/15, −1/7), ×4, 56 cm⁻¹, 5.9 km/s, 5.8 ps, 1.5%; branch 3 at q = (0, 1/15, 1/7), ×4, 56 cm⁻¹, 5.6 km/s, 5.0 ps, 1.2%. The modes nearest Γ also stand for the longer waves that the mesh misses, so their shares, and those of the lowest frequencies, depend on the mesh. The four-phonon rates are sampled at random, so the lifetime and share of a mode that is scattered mostly that way can be far off.", "It would be 131% higher without four-phonon scattering, the same with one isotope of each element, and 1% lower by relaxation times, which treat every collision as resisting the flow. The rise without four-phonon scattering is more than those collisions' share suggests, partly since it rests on modes with little other scattering, which are sampled coarsely. Tunnelling between modes gives 14% of it, or 0.37 W/(m K), which is left out of the shares of the heat above. Our own correction for the longest sound waves, which phono3py's mesh samples poorly, gives 9% of the conductivity. In grains of 100 nm, whose walls scatter every phonon, it is 2.23 W/(m K), or 86% as much. Of the heat in those grains, tunnelling aside, half is carried below 86 cm⁻¹ and nine tenths below 204, and the lowest three branches carry 78%. With the bulk crystal's tunnelling, the conductivity within such a grain is 2.32 W/(m K) along a, 2.27 along b and 2.01 along c. Tunnelling isn't calculated again for the mean values without four-phonon scattering, with one isotope of each element and in grains, but is held at 0.37 W/(m K).", "By the fitted force constants, the lowest optical mode at Γ is 132 cm⁻¹, moving the atoms mostly along a, with 46% of its kinetic energy on Ca, 33% on Sr and 21% on O (16% on O2); and the lowest mode of the waves that double the cell, at q = (0, 0, 1/2), is 71 cm⁻¹, moving the atoms mostly along a, with 62% of its kinetic energy on Sr, 27% on O (20% on O1) and 11% on Ca.", "At 600 K its phonons are strongly damped. Heat then also shifts their frequencies, which is left out, and can change the value by a third or more.", "A separate calculation of its harmonic spectrum, by frozen waves, found no imaginary mode at its own wavevectors."]}, "run_times": {"this_property": ["Drawing of randomly displaced supercells: 2 s on 4 vCPUs (AMD EPYC).", "r²SCAN single point, 246 runs: from 5 s (18 atoms, 2×2×2 k-mesh) to 24 s (30 atoms, 12 k-points) on 4 vCPUs, summing to 38 min.", "r²SCAN single point, 2 runs (30 atoms, 3×3×3 k-mesh): 8 to 9 s each on 16 vCPUs (AMD EPYC).", "r²SCAN DFPT permittivity and Born charges with their ground state (6 atoms, 120 k-points, further k-points of its own for the field's response): 9 s on 16 vCPUs (AMD EPYC).", "phono3py and FourPhonon, phonon Boltzmann transport with three-phonon scattering and randomly sampled four-phonon processes, after a fit of force constants to given forces (6 atoms, 1,890 three-phonon q-points): 3.8 min on 16 vCPUs (AMD EPYC).", "Together these used 3.7 vCPU-hours."]}}